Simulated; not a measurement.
{"formula": "Os2Si3", "space_group": "Pbcn", "property": "self-trapping of a carrier as a small polaron", "of": {"carrier": "hole"}, "method": {"name": "r²SCAN supercell at one k-point, searched from several distortions in PBEsol, with the carrier's self-interaction avoided by taking its energy from an orbital of the distorted, neutral cell and its forces from a run with a twentieth of it", "program": "VASP 6.6.1, with our DFT code for the permittivities", "known_error": "In 34 cases in oxides and halides, of which only three were free holes, it agreed with measurement on whether a carrier traps itself."}, "notes": ["Only a few of the crystal's bonds and sites were distorted, so a trap elsewhere isn't ruled out.", "The values leave out spin–orbit coupling.", "The remaining notes are on the crystal's structure and ground state.", "In an intermetallic compound, boride, carbide or silicide of a transition metal, the gap in r²SCAN can be too wide as well as too narrow."], "caution": "The crystal's structure or ground state is in some doubt; see the notes after the results.", "structure": {"cell": {"a": 11.188, "b": 8.963, "c": 5.591}, "sites": [["Os", "4c", 0, 0.0374, 0.25], ["Os", "4c", 0, 0.577, 0.25], ["Os", "8d", 0.2449, 0.1871, 0.2377], ["Si", "8d", 0.0742, 0.2048, 0.9427], ["Si", "8d", 0.1324, 0.3965, 0.397], ["Si", "8d", 0.1804, 0.0636, 0.5895]], "relaxed_in": "r²SCAN", "starting_structure": "a calculated one from the Materials Project"}, "values": {"trapping_energy_eV": 0.0}, "ground_state": {"method": "r²SCAN", "program": "our DFT code", "energy_above_hull_meV_per_atom": 0, "magnetic_order": "none"}, "notes_on_the_results": {"notes": ["The supercell has 80 atoms, and its images lie 10.6 Å apart. In that cell, at one mean-value k-point, away from Γ, VASP relaxed seven starting distortions with PBEsol, in which none bound the hole, and then the likeliest of them with r²SCAN. In r²SCAN, at that k-point, the undistorted cell's highest filled orbital is 88% on Os and 12% on Si, counting only what lies within spheres about the atoms.", "No self-trapped hole was found. From the likeliest starting structure it spread too far to count as localised in both functionals, even when the forces that it exerts on the atoms were artificially increased. So the trapping energy is given as 0. A large polaron, wider than the cell, isn't ruled out.", "A starting distortion around a single atom was calculated for Os, and for no other element. A lower state may have been missed, since the starting structures covered none of the three sites of Si. Much of the valence-band top lies on Os.", "The remaining notes are on the crystal's structure and ground state.", "Learned potentials relaxed some other structures of this formula and put them higher, and DFT didn't calculate them, so one may still be lower."]}, "run_times": {"this_property": ["Our DFT code, r²SCAN single point (40 atoms, 16 k-points): 29 s on 4 vCPUs (Intel Xeon).", "Our DFT code, r²SCAN DFPT Γ-point phonons, permittivity and Born charges with their ground state (40 atoms, 54 k-points, 200-point k-mesh for the density and further k-points of its own for the field's response): 5.1 min on 16 vCPUs (AMD EPYC)."]}}